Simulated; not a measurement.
{"formula": "KTl3In2I6", "space_group": "C2/m", "property": "refractive index and optical absorption", "method": {"name": "r²SCAN+rVV10 by independent particles, moved to HSE06's gap, without excitons, local fields, phonons or spin–orbit coupling", "program": "dft", "known_error": "In our tests on 54 crystals with direct gaps over 1.2 eV, it missed the refractive index measured below the gap by 3% on average, while Abbe numbers were about a quarter too high, and absorption near the edge was often only half the measured."}, "notes": ["The onsets share the error of HSE06's gap. In our tests on ten halides of Tl or Pb, HSE06 without spin–orbit coupling missed the measured gap by 0.3 eV on average, either way.", "In our tests on five halides of Tl or Pb, HSE06's gap with the coupling was 0.4 to 1.0 eV narrower than the measured one.", "Coordinates of k are in the reciprocal axes of the conventional cell.", "The remaining notes are on the crystal's structure and ground state.", "Without spin–orbit coupling, the gap in r²SCAN+rVV10 of a halide of Tl or Pb is typically about 10% too narrow.", "With spin–orbit coupling a gap in r²SCAN+rVV10 is usually too narrow, so it needn't be nearer the real one than the gap without."], "caution": "Some of these results are doubtful; see the notes after them.", "structure": {"cell": {"a": 8.504, "b": 14.734, "c": 8.499, "beta": 109.49}, "sites": [["K", "2a", 0, 0, 0], ["Tl", "2d", 0, 0.5, 0.5], ["Tl", "4h", 0, 0.1657, 0.5], ["In", "4g", 0, 0.3329, 0], ["I", "4i", 0.2518, 0, 0.753], ["I", "8j", 0.2505, 0.333, 0.7526]], "relaxed_in": "r²SCAN+rVV10", "starting_structure": "a calculated one from the Alexandria database"}, "values": {"refractive_index_at_long_wavelengths": 2.36, "electronic_permittivity": 5.58, "refractive_index_at_589_nm": 2.6, "refractive_index_at_589_nm_by_polarisation": {"at 48° from c": 2.59, "along b": 2.59, "at 29° from a": 2.6}, "birefringence_at_long_wavelengths": 0.004, "birefringence_at_589_nm": 0.011, "abbe_number": null, "onset_of_direct_absorption_at_1_per_μm_eV": 2.53, "onset_above_band_gap_eV": 0.09, "onset_of_direct_absorption_at_10_per_μm_eV": 3.1, "direct_absorption_at_589_nm_per_μm": 0, "efficiency_of_an_ideal_solar_cell_0.5_μm_thick_by_direct_absorption_percent": 11.5}, "ground_state": {"method": "r²SCAN+rVV10", "program": "dft", "energy_above_hull_meV_per_atom": 33, "magnetic_order": "none"}, "notes_on_the_results": {"notes": ["Every transition is moved up by 0.35 eV, which makes the least direct gap 2.43 eV, as in HSE06. That is also its band gap.", "The transition across r²SCAN+rVV10's least direct gap, at the zone-boundary point k = (0, 1, 0), is allowed: its Kane energy 2|p|²/m is 1.04 eV, as a mean over polarisations.", "The polarisations' onsets lie close together: their spread, from where one reaches 1 per μm to where all do, is 0.05 eV.", "Up to 9 eV, the mean ε₂, smoothed by 0.1 eV, has peaks of 11 at 4.8 eV and 4.2 at 7.3 eV.", "The mean index rises by 0.2837 from 656 to 486 nm, for an Abbe number of 5.6, which doesn't count, since the crystal absorbs at or near those wavelengths.", "Sunlight (AM1.5G) offers 7.1 mA/cm² above the band gap of 2.43 eV, of which a film 500 nm thick on a mirror, with no reflection at its front, absorbs 5.9. With only the radiative loss of a perfect absorber with that gap, a film's efficiency would be 11.5%.", "Spin–orbit coupling, which is left out, narrows the least direct gap by 0.19 eV, and may move the onsets by as much."]}, "run_times": {"this_property": ["HSE06 single point with band energies (12 atoms, 3×3×3 k-mesh, bands at 6 k-points): 41 s on 32 vCPUs (Intel Xeon).", "r²SCAN+rVV10 single point with independent-particle optics (12 atoms, 36 k-points, 172 bands, k·p interpolation between the k-points): 3.2 min on 4 vCPUs (Intel Xeon).", "r²SCAN+rVV10 single point with independent-particle optics (12 atoms, 36 k-points, 1 k-point for the optics, 27 empty bands): 77 s on 4 vCPUs (Intel Xeon).", "Together these used 40 vCPU-minutes."]}}